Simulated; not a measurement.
{"property": "capture of carriers at a defect's level", "host": "rhombohedral LaAlO₃", "formula": "LaAlO3", "space_group": "R-3c", "defect": "a vacancy of La", "symbol": "v_La", "level": "(-1/-2)", "series": ["Capture at the levels of v_La in rhombohedral LaAlO₃", "Capture at the (-1/-2) level of v_La in rhombohedral LaAlO₃, alone and with a neighbouring defect", "Capture at the (-1/-2) level of defects on a site of La in rhombohedral LaAlO₃", "Capture at the (-1/-2) level of a vacancy on a cation's site, in several hosts"], "method": "Every value is calculated by DFT, and not measured, in our plane-wave PAW DFT code. Each is under its method's name: the screened hybrid HSE06; DD-r²SCAN, which is r²SCAN with a share of 1/ε∞ = 0.226 of unscreened exact exchange; the middle-range hybrid HISS; or plain r²SCAN, whose gap is too narrow. The cell has 160 sites, on r²SCAN's lattice, with one mean-value k-point and smooth cutoffs centred on 510 eV (HSE06 and HISS) and 540 eV (DD-r²SCAN and r²SCAN). Each charge's start came from a search of many sites, shapes and spins in r²SCAN and HSE06, on an earlier build. HSE06 relaxed those starts. To find two states that a downhill path joins, one charge's structure is then given the other charge and relaxed. Each method relaxed both states at those spins, and followed each along the line through the minima, with closed shells kept unpolarised. Lower electronic states were searched for at both minima's structures, and not at the other points. The points take a looser SCF tolerance than the default, which moved a test's energy by under 0.2 meV. Where the carrier leaves its orbital on the defect, the difference of the two curves is extended as a straight line. Levels have Kumagai and Oba's correction (Phys. Rev. B 89, 195205), and count from that method's own band edges. The ions beyond the cell are added, as a second vibration that a point charge displaces, to the relaxation energies, Huang–Rhys factors, light, barriers and cross-sections. Cross-sections follow Alkauskas, Yan and Van de Walle (Phys. Rev. B 90, 075202), on each method's anharmonic curves. All take HSE06's electron–phonon coupling with the bands within 26 meV of the edge, uncorrected for the cell's charge, and a point charge's Sommerfeld factor at HSE06's harmonic mean mass. That analysis is by our own code. There is no spin–orbit coupling, dispersion term, vibrational entropy or narrowing of the gap by vibrations.", "lab_check": {"result": "This kind missed most of the marks that were set before it was compared with measurements. Only its levels passed. The figures are HSE06's, mostly for Si, Ge and GaN, and no gate oxide or silicon nitride was checked.", "levels": "Passed in HSE06 and DD-r²SCAN, and missed in the other two. 55 of 57 were found, and missed by 0.13 eV on average (10% of the gap), and by up to 0.67. DD-r²SCAN's missed by 0.13, HISS's by 0.18 and r²SCAN's by 0.28. Differences within a host missed by 0.14 eV, which is 90% of their mean size, though those over 0.2 eV had the right sign in 93% of pairs. The only three in oxides (Ga₂O₃ and ZnO) were all about 0.4 eV too shallow (34 to 71% of their depth). HSE06's gaps of GaN and AlN are 8% too narrow, and the other hybrids' 5 to 16% too wide. Oxides' gaps may be further off.", "relaxation_energies": "Missed. 20 were too large by 0.17 eV on average (53% of the measured mean), as an offset and not a factor, and the other hybrids' were larger still. In GaN about 0.07 eV of that comes from how the measured ones are defined. Changes within a host were good to 28%, and those over 0.1 eV had the right sign in 96% of pairs. Ten phonon energies were 37% too low, largely as they leave out the ions beyond the cell.", "light": "Missed. All 16 energies were too low, by 0.45 eV on average (17%; DD-r²SCAN's missed by 12% and HISS's by 11%) and by up to 1.3 in ZnO, though changes over 0.2 eV within a host all had the right sign. Ten widths in GaN were within 11% on average, but their order was unreliable.", "cross_sections": "Missed badly. 30 of 44 got a value. The 16 that release under three times their relaxation energy were off by a median factor of 10, and by up to 10⁵. The other 14 were off by a median factor of about 6,000, and by up to 10¹⁰ or more, nearly all too low, as were all 7 at attractive centres.", "barriers": "Missed. The cross-sections' own had a value for only 11, which missed by 0.02 eV on average, or as much as their size. Of the 16 classical barriers on the curves, 8 were under 0.1 eV, and the rest were 0.12 to 2.3 eV. So a high barrier or a small cross-section here doesn't show that the real capture is slow."}, "known_error": "A random sample, of 69 levels of 25 defects, was repeated in HSE06 in a cell about twice as large, at one k-point. In gaps over 2 eV the levels moved by 0.3% of the gap on average, the relaxation energies by 1.5% of their mean and the barriers by 5% of theirs. In narrower gaps those were 1.3%, 7% and 27%, the last mostly in a few cases. Cross-sections typically moved under twofold, but at worst by over 10⁵ (in Ge). By the later, fuller set of those repeats, about one in nine distances between the minima, and one in seven Huang–Rhys factors, moved by 10% or more. Searching 26 crossings in all coordinates changed their barriers by about 20% of their mean, and lowered 5 by over 0.1 eV. In a small cell, VASP's HSE06 repeated 172 sums of the two relaxation energies to 0.3% of their mean in the wider gaps, and to 0.5% in the narrower. In one more it ended in another electronic state, and was 55% higher. A barrier that rests on an extended curve is rough. Searching 61 defects again, with three times the random moves, found a lower state at 7 of their 183 stable charges (4%).", "definitions": "Q is the mass-weighted distance along the straight line from the higher charge's minimum (x = 0) to the lower's (x = 1). A charge's relaxation energy is its energy at the other's structure above its own minimum. Its phonon energy is from the cell's curvature along Q about that minimum, and its Huang–Rhys factor counts the phonons in its relaxation. A barrier on the curves is the least classical energy at which the two states meet, with the carrier at its band's edge. Tunnelling or a crossing off the line can make a real activation energy far lower, and a repulsive centre's field adds to it. Marcus's is (released − λ)²/4λ, for the mean relaxation energy λ, where the two are within twofold. A capture is inverted if it releases more than the final charge's relaxation energy. Light's energies are vertical ones, between the level and that band's edge. They're given where they lie in the gap and both charges keep the carrier on the defect, and don't show that it glows. A width is at half height, for a Gaussian. It takes one vibration along the line for all those in the cell, and so is narrower than they would give wherever soft and stiff ones both take part. A cross-section is for direct capture by many phonons alone, into one final structure, and is the coefficient over √(3kT/m), with the density-of-states mass. It leaves out capture through excited or hydrogen-like states, other vibrations, Auger capture and light, so a real one can be far larger. The carrier is taken to be in its band, though many oxides trap holes by themselves. A host's atom between the sites, with an empty site beside it, has sometimes just swung aside by about 1 Å, with its bonds whole. A small v is a vacancy.", "notes_with_values_in_HSE06_unless_they_name_another_method": ["Some of these results are doubtful; see the notes after them."], "band_gap_eV": {"HSE06": 5.47, "DD-r²SCAN": 6.24, "HISS": 6.16, "r²SCAN": 4.39}, "level_above_valence_band_eV": {"HSE06": 0.64, "DD-r²SCAN": 1.12, "HISS": 1.11}, "distance_between_the_minima_u½Å": {"HSE06": 3.98, "DD-r²SCAN": 3.78, "HISS": 4.03}, "longest_move_of_an_atom_Å": {"HSE06": 0.23, "DD-r²SCAN": 0.24, "HISS": 0.26}, "part_of_each_relaxation_energy_from_ions_beyond_the_cell_eV": 0.33, "states": [{"charge": -1, "net_spin_μB": 2, "structure_in_HSE06": "A 12-fold site of La is empty.", "relaxation_is_a_rough_one_from_an_extended_curve_in": "HSE06, DD-r²SCAN and HISS", "relaxation_energy_eV": {"HSE06": 1.03, "DD-r²SCAN": 1.08, "HISS": 1.36}, "phonon_energy_meV": {"HSE06": 20, "DD-r²SCAN": 24, "HISS": 24}, "Huang_Rhys_factor": {"HSE06": 39.0, "DD-r²SCAN": 36.0, "HISS": 47.0}}, {"charge": -2, "net_spin_μB": 1, "structure_in_HSE06": "A 12-fold site of La is empty.", "relaxation_energy_eV": {"HSE06": 1.22, "DD-r²SCAN": 1.41, "HISS": 1.55}, "phonon_energy_meV": {"HSE06": 24, "DD-r²SCAN": 27, "HISS": 26}, "Huang_Rhys_factor": {"HSE06": 42.0, "DD-r²SCAN": 45.0, "HISS": 50.0}}], "electron_capture": {"reaction": "v_La(-1) + e⁻ → v_La(-2)", "centre": "repulsive", "energy_released_eV": {"HSE06": 4.82, "DD-r²SCAN": 5.13, "HISS": 5.05}, "barrier_rests_on_an_extended_curve_in": "HSE06, DD-r²SCAN and HISS", "barrier_on_the_curves_eV": {"HSE06": "over 2.5", "DD-r²SCAN": "over 2.5"}, "Marcus's_barrier_eV": {"HSE06": "over 2.5", "DD-r²SCAN": "over 2.5", "HISS": 2.22}, "emitted_light_eV": {"HSE06": 3.6, "DD-r²SCAN": 3.72, "HISS": 3.5}, "its_width_at_0_K_eV": {"DD-r²SCAN": 0.54, "HISS": 0.55}, "doubts_on_the_cross_section": "In HSE06 the capture releases over three times its relaxation energy, where one vibration gives far too little, and other routes usually take over. The coupling was taken at a minimum beyond the stretch over which the curves follow one orbital, so it may be another orbital's.", "direct_multiphonon_cross_section_at_300_K_cm²": {"HSE06": "under 1e-24", "DD-r²SCAN": "under 1e-24", "HISS": "under 1e-24"}, "in_HSE06": {"coupling_eV_per_u½Å": 0.021, "coupling_taken_at": "v_La(-1)", "Sommerfeld_factor_at_300_K": 0.12}}, "hole_capture": {"reaction": "v_La(-2) + h⁺ → v_La(-1)", "centre": "attractive", "energy_released_eV": {"HSE06": 0.64, "DD-r²SCAN": 1.12, "HISS": 1.11}, "barrier_rests_on_an_extended_curve_in": "HSE06, DD-r²SCAN and HISS", "barrier_on_the_curves_eV": {"HSE06": 0.04, "DD-r²SCAN": 0.0, "HISS": 0.01}, "Marcus's_barrier_eV": {"HSE06": 0.05, "DD-r²SCAN": 0.0, "HISS": 0.02}, "absorbed_light_that_frees_the_carrier_eV": {"HSE06": 1.86, "DD-r²SCAN": 2.53, "HISS": 2.66}, "doubts_on_the_cross_section": "The coupling was taken at a minimum beyond the stretch over which the curves follow one orbital, so it may be another orbital's. A value over 1.6e-14 cm² passes what s-wave scattering allows at 300 K, so it only shows that the capture is very fast.", "direct_multiphonon_cross_section_at_300_K_cm²": {"HSE06": 5.2e-14, "DD-r²SCAN": 2.3e-13, "HISS": 1.3e-13}, "its_range_among_the_hybrids_in_decades": 0.6, "in_HSE06": {"coupling_eV_per_u½Å": 0.016, "coupling_taken_at": "v_La(-1)", "Sommerfeld_factor_at_300_K": 15.0, "coefficient_at_300_K_cm³_per_s": 3.7e-07, "cross_section_cm²": {"150 K": 7.6e-14, "450 K": 4e-14}, "its_activation_energy_near_300_K_eV": -0.01}}, "agreement_between_methods": {"the_level_lies": {"in the gap's lower half": "HSE06, DD-r²SCAN and HISS"}, "the_lower_barrier_on_the_curves_is": {"the hole's": "HSE06, DD-r²SCAN and HISS"}, "the_electron's_capture_is": {"inverted": "HSE06, DD-r²SCAN and HISS"}, "the_hole's_capture_is": {"not inverted": "HSE06 and HISS", "inverted": "DD-r²SCAN"}, "range_of_λ_among_the_hybrids_as_percent_of_its_mean": 26}, "atoms_in_HSE06": {"orbital_that_takes_the_carrier": "By Löwdin's projections at x = 0.5 and one k-point, which can make like atoms differ, it has 53% on O2 (mostly p), and 7% on the half of the atoms that is furthest from the defect.", "bonds_and_near_distances_that_change_most_Å_from_-1_to_-2": ["O2–La4 2.950 → 2.626", "O9–O2 3.659 → 3.901", "O5–O2 4.611 → 4.849", "O7–O2 4.618 → 4.843", "O15–La6 2.737 → 2.540", "O13–La3 2.755 → 2.569", "La1–O16 2.727 → 2.882", "La2–O17 2.695 → 2.843", "O14–La5 2.797 → 2.658"], "shortest_distances_between_a_vacancy's_neighbours_Å": ["O–O 2.72 → 2.73 (2.68 in the perfect crystal)", "O–O 2.73 → 2.74 (2.70 in the perfect crystal)", "O–O 2.74 → 2.73 (2.68 in the perfect crystal)", "O–O 2.73 → 2.74 (2.70 in the perfect crystal)", "O–O 2.75 → 2.75 (2.68 in the perfect crystal)", "O–O 2.76 → 2.75 (2.68 in the perfect crystal)"], "columns": "atom | place at x = 0, in Å from the defect's middle | move to x = 1, in Å | moments at x = 0 and 1, in μB | Bader charges likewise", "nearest_atoms": ["O1 | 1.25 2.15 -0.02 | -0.03 -0.01 0.02 | 0.72 0.73 | -1.03 -1.02", "O2 | -2.49 -0.01 0.02 | -0.23 -0.03 0.04 | 0.72 0.00 | -1.03 -1.60", "O3 | 1.35 -2.34 0.00 | -0.03 -0.03 -0.06 | 0.00 0.00 | -1.60 -1.60", "O4 | -0.16 -1.60 2.26 | 0.05 0.01 -0.02 | 0.00 0.00 | -1.59 -1.60", "O5 | 1.47 -0.66 -2.26 | 0.02 0.02 -0.02 | 0.00 0.00 | -1.59 -1.59", "O6 | -1.34 -0.93 -2.27 | 0.02 0.04 0.04 | 0.03 0.00 | -1.58 -1.60", "O7 | 1.48 0.70 2.28 | 0.02 0.02 0.05 | 0.03 0.02 | -1.58 -1.58", "O8 | -1.33 0.98 2.29 | 0.02 0.00 -0.02 | 0.02 0.00 | -1.58 -1.59", "O9 | -0.18 1.64 -2.29 | 0.05 0.02 -0.03 | 0.02 0.02 | -1.58 -1.58", "O10 | -1.46 2.52 0.00 | -0.04 -0.04 -0.08 | 0.03 0.02 | -1.57 -1.58", "O11 | 2.92 -0.02 0.04 | -0.03 -0.02 0.04 | 0.01 0.02 | -1.58 -1.58", "O12 | -1.45 -2.54 -0.04 | -0.03 0.00 0.04 | 0.01 0.00 | -1.58 -1.59", "Al1 | 0.00 0.00 3.23 | 0.00 0.00 0.00 | 0.00 0.00 | 2.59 2.59", "Al2 | 0.00 0.00 -3.23 | 0.00 0.00 0.00 | 0.00 0.00 | 2.59 2.59", "La1 | -2.61 -1.55 2.19 | 0.01 0.06 -0.07 | 0.00 0.00 | 2.20 2.19", "La2 | -2.64 1.54 -2.18 | 0.02 -0.05 0.06 | 0.00 0.00 | 2.20 2.19", "O13 | -3.94 0.59 2.12 | 0.01 0.10 0.14 | 0.04 0.00 | -1.57 -1.59", "O14 | -4.09 2.09 -0.05 | -0.07 0.07 0.07 | 0.04 0.00 | -1.57 -1.59", "O15 | -4.09 -2.12 0.03 | -0.07 -0.13 -0.11 | 0.04 0.00 | -1.57 -1.59", "La3 | -2.67 1.54 4.38 | -0.02 -0.01 -0.02 | 0.00 0.00 | 2.18 2.18", "La4 | -5.44 0.00 0.01 | 0.10 0.00 0.00 | 0.00 0.00 | 2.18 2.18", "O16 | -2.49 -3.13 4.41 | -0.05 -0.04 0.05 | 0.00 0.00 | -1.60 -1.60", "O17 | -4.10 0.90 -4.36 | -0.05 -0.04 -0.08 | 0.00 0.00 | -1.60 -1.60", "La5 | -5.41 3.11 2.20 | 0.03 -0.01 -0.01 | 0.00 0.00 | 2.19 2.19", "La6 | -5.38 -3.08 -2.19 | 0.04 0.01 0.01 | 0.00 0.00 | 2.19 2.18"]}, "curves_in_HSE06": {"columns": "x | Q in u½Å | the cell's energy in eV above its own minimum, of v_La(-1) | of v_La(-2). Brackets mark a point that the curve leaves out, as one charge's electrons are changing their state there or before it, and a dash one that wasn't obtained.", "points": ["-1.60 | -6.36 | 2.625 | –", "-1.21 | -4.82 | 1.421 | –", "-0.82 | -3.28 | 0.622 | –", "-0.44 | -1.77 | 0.170 | (1.099)", "0.00 | 0.00 | 0.000 | (0.894)", "0.25 | 1.00 | 0.046 | 0.555", "0.50 | 1.99 | 0.168 | 0.253", "0.75 | 2.99 | (0.318) | 0.065", "1.00 | 3.98 | (0.395) | 0.000", "1.37 | 5.45 | (0.571) | 0.156", "1.72 | 6.83 | (1.035) | 0.624", "2.05 | 8.15 | (1.832) | 1.429", "2.37 | 9.45 | (3.029) | 2.636"]}, "host_crystal": {"primitive_cell_Å": ["-2.6844 1.5498 4.3704", "-2.6844 -1.5498 -4.3704", "0.0000 -3.0997 4.3704"], "supercell_matrix": [[-1, 1, -1], [-1, 1, 3], [3, 1, -1]], "nearest_image_Å": 13.1, "means_over_directions_in_r²SCAN": {"optical_permittivity": 4.42, "static_permittivity": 27.1, "mean_longitudinal_optical_phonon_meV": 78}, "masses_of_one_band_and_valley_in_HSE06": {"electron": {"density_of_states": 0.57, "harmonic_mean": 0.56}, "hole": {"density_of_states": 2.6, "harmonic_mean": 1.6}}}, "notes_on_the_results": {"notes_with_values_in_HSE06_unless_they_name_another_method": ["In HSE06 the carrier changes its orbital on the defect between the minima. The curves keep to one orbital, so barriers beyond that change are less sure.", "In r²SCAN a carrier spread over the cell on relaxing, so there are no values."]}, "run_times": ["HSE06 relaxation and search for lower electronic states in our DFT code, 3 runs (159 atoms): 32 to 51 s each on one H100.", "HSE06 in our DFT code: both charges' relaxations, the points of both curves, and the searches for lower electronic states (159 atoms): 255 s on one H100.", "HSE06 relaxation of the perfect supercell, and band edges in the primitive cell, in our DFT code (160 atoms): 13 s on one H100.", "HSE06 electron–phonon couplings with the band edges in our DFT code (159 atoms): 119 s on one H100.", "DD-r²SCAN in our DFT code: both charges' relaxations, the points of both curves, and the searches for lower electronic states (159 atoms): 347 s on one H100.", "DD-r²SCAN relaxation of the perfect supercell, and band edges in the primitive cell, in our DFT code (160 atoms): 14 s on one H100.", "HISS in our DFT code: both charges' relaxations, the points of both curves, and the searches for lower electronic states (159 atoms): 400 s on one H100.", "HISS relaxation of the perfect supercell, and band edges in the primitive cell, in our DFT code (160 atoms): 25 s on one H100.", "r²SCAN in our DFT code: both charges' relaxations, the points of both curves, and the searches for lower electronic states (159 atoms): 1,106 s on 32 vCPUs (AMD EPYC 9755).", "r²SCAN relaxation of the perfect supercell, and band edges in the primitive cell, in our DFT code (160 atoms): 40 s on 32 vCPUs (Intel Xeon)."]}